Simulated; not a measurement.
{"material": "amorphous SiO₂/largely crystalline HfO₂ with an oxide layer of 75% V and 25% Ti", "family": "dipole layers between amorphous silica and largely crystalline hafnia", "design": {"dopant": "V", "codopant": "Ti", "share": 25}, "added_cations_1e14_per_cm2": {"Ti": 1.81, "V": 5.44}, "method": "Learned potentials made this structure. NEP89 quenched the two films, and PET-MAD relaxed them, and then, with every mass set to 25 u, melted the middle of the stack at 5000 K, held it at 3200 K for 4.5 ps, cooled it to 1400 K in 9 ps and then to 100 K, and relaxed it. r²SCAN at 500 eV (PAW, Γ point, dipole correction) then relaxed it for up to 12 steps, towards 0.12 eV/Å. Atoms tagged 0 stayed where the potentials put them, and those tagged 2 moved as one body. The undoped stacks' and crystalline oxides' values were calculated beforehand in the DFT code, with the same PAW files. A threshold shift is the vacuum step of a blank, which is the same stack with a layer of HfO₂, less this stack's.", "check_against_measurements": "This method missed its check: for six elements, differences between mean shifts were 0.32 V off, where 0.25 was allowed and predicting no change gives 0.44. That supports a large change's direction, and not its size. The other quantities are unchecked. Measured with Ti alone, in other stacks: about +0.25 V for 1 nm of its oxide (Maeng et al., Applied Physics Letters 96, 082905, 2010). No measured shift was compared for V.", "limits": "There is no silicon channel, gate metal or fixed charge, and the layer was put at the interface by hand. The potentials have no explicit long-range electrostatics. PET-MAD's energies favour large dipoles more than r²SCAN's do, so it probably exaggerates differences between layers. The slab's free faces can set its gap. The melt's height is fixed by an assumed volume for each oxide, which the added thickness mostly repeats.", "note": "This is one small glass. Its step scatters from glass to glass by 0.6 to 1.2 V, depending on the layer, so only the mean of many is a prediction. A state's shares are as the DFT code divides it among the atoms, and another division would give other shares.", "zero_of_the_shifts": "The blank only adds HfO₂ to HfO₂, which should shift nothing, yet its vacuum step lies 0.26 ± 0.05 V from that of the stack with no layer, for an unknown cause. So the zero of these shifts is unsure by about that much, and those from the blank were mostly more negative than the measured ones. This layer's mean shift is negative from the blank and positive from the stack with no layer, so the calculation doesn't show which way it moves a threshold.", "threshold_shift_of_all_cells_V": {"mean": -0.222, "standard_error": 0.061, "cells": 125, "mean_from_the_stack_with_no_layer": 0.061}, "r2SCAN": {"vacuum_step_hafnia_less_silica_eV": 0.246, "slab_gap_eV": 0.984, "highest_filled_state_shares": {"Si": 0.0, "O": 0.95, "Hf": 0.05, "V": 0.0, "Ti": 0.0}, "lowest_empty_state_shares": {"Si": 0.01, "O": 0.27, "Hf": 0.0, "V": 0.69, "Ti": 0.02}, "threshold_shift_V": -1.847, "largest_force_left_eV_per_angstrom": 0.088, "dopants": {"Ti": {"effective_coordination_number": 3.76, "oxygen_bond_angstrom": 1.813, "share_of_its_oxygens_on_Si": 0.25, "share_of_its_oxygens_on_Hf": 0.25}, "V": {"effective_coordination_number": 3.77, "oxygen_bond_angstrom": 1.703, "share_of_its_oxygens_on_Si": 0.23, "share_of_its_oxygens_on_Hf": 0.45}}, "Si_O_Si_bridges": 43, "oxygens_on_one_Si": 10, "O_O_bonds": 0}, "structure_from_the_learned_potentials": {"cell_angstrom": [10.5, 10.5, 30.0], "elements": "Si Si Si Si O Si O O O O O O O O Si O Si O O O O Si Si O Si O Si Si O Si O Si O O Si O O Si Si O Si O O O Si O Si O O O O O O O O Si O O O Si O O O O O O Si O O O Si O O O O Hf Hf Hf O O Hf O Hf O Hf O O Hf O O Hf Hf O O Hf Hf O O Hf Hf O O O O Hf O O Hf O Hf O O Hf O O O O O O O Hf O O O O Hf Hf O O O O O Hf Hf O O O O O O O O Hf Hf O O V O V O O O O O O V Ti O O O O O O O O O V Ti O V V", "tags": "101101010100101010011001100100000010100100011100110111110010110101011110122222222111122111122121111111221112212121212212111211212211122212122222111111111111111111111111111", "positions_angstrom": [[5.796, 1.316, 10.875], [0.029, 0.477, 6.365], [3.271, 2.336, 11.677], [1.321, 0.94, 9.932], [0.359, 4.674, 5.726], [10.122, 3.307, 10.725], [9.82, 3.483, 7.748], [7.168, 0.907, 11.608], [0.684, 6.24, 7.936], [6.918, 8.79, 11.701], [0.181, 1.954, 5.714], [3.672, 9.9, 8.017], [0.125, 6.968, 10.462], [10.15, 7.222, 5.737], [4.851, 3.764, 9.615], [7.643, 7.976, 5.815], [10.403, 5.87, 9.293], [6.54, 6.491, 7.613], [8.519, 3.264, 5.445], [5.364, 0.103, 9.882], [1.57, 8.088, 12.308], [5.299, 6.483, 8.625], [2.772, 0.63, 7.416], [9.05, 9.758, 15.293], [7.987, 10.025, 11.459], [7.267, 3.893, 7.667], [9.726, 9.904, 8.886], [7.306, 1.535, 18.41], [4.418, 3.445, 8.116], [9.18, 8.419, 6.242], [9.658, 9.838, 5.566], [4.358, 3.107, 6.546], [4.987, 6.878, 5.534], [2.139, 1.494, 8.644], [1.275, 4.084, 13.052], [1.559, 10.446, 6.574], [3.083, 9.799, 13.446], [0.732, 6.16, 6.306], [6.57, 6.749, 6.025], [5.159, 7.989, 9.267], [3.713, 6.039, 6.197], [9.44, 8.628, 7.86], [3.912, 6.239, 7.801], [5.984, 2.688, 10.047], [4.362, 9.399, 9.431], [5.54, 1.545, 14.731], [8.556, 4.02, 8.622], [9.779, 0.637, 7.81], [4.68, 1.616, 12.018], [1.502, 5.534, 12.374], [2.232, 6.563, 5.804], [0.044, 1.832, 10.291], [5.404, 5.296, 9.731], [9.146, 10.011, 12.568], [8.598, 3.376, 10.128], [0.596, 6.839, 12.022], [7.074, 5.351, 5.374], [8.817, 5.601, 8.945], [7.86, 5.037, 17.188], [9.993, 3.36, 6.137], [0.462, 4.48, 9.97], [2.311, 1.128, 11.184], [3.708, 4.437, 5.849], [0.679, 9.962, 9.647], [3.584, 1.677, 6.457], [2.536, 3.09, 12.883], [7.146, 3.866, 6.043], [3.567, 3.492, 10.567], [3.304, 9.209, 10.663], [8.543, 9.898, 9.963], [3.028, 8.766, 12.21], [5.812, 2.971, 5.812], [6.759, 6.352, 12.97], [0.695, 6.673, 24.573], [7.699, 6.673, 24.566], [4.198, 0.054, 23.095], [5.948, 2.719, 24.196], [7.698, 0.056, 23.097], [5.948, 4.189, 22.803], [9.45, 6.718, 22.61], [9.447, 2.718, 24.202], [2.46, 4.901, 18.952], [0.556, 4.164, 19.208], [9.271, 3.41, 20.031], [8.794, 7.127, 17.333], [5.949, 6.717, 22.61], [9.448, 4.189, 22.812], [5.987, 6.778, 20.416], [0.043, 3.692, 17.199], [3.569, 1.818, 18.596], [5.934, 5.036, 16.724], [7.698, 5.304, 23.093], [7.694, 3.866, 24.623], [0.848, 5.238, 20.96], [0.698, 5.306, 23.098], [4.597, 1.378, 17.016], [4.228, 0.064, 20.982], [0.69, 0.288, 21.042], [6.066, 9.916, 20.428], [2.576, 1.202, 20.402], [5.75, 5.227, 18.876], [6.11, 8.676, 14.307], [2.444, 1.47, 22.613], [2.447, 9.442, 22.812], [4.134, 3.858, 19.265], [9.104, 4.469, 14.683], [9.758, 6.779, 12.948], [0.696, 0.056, 23.099], [5.95, 1.466, 22.613], [2.204, 6.614, 20.43], [2.444, 6.72, 22.615], [7.746, 5.583, 21.002], [4.198, 5.305, 23.094], [7.479, 8.321, 20.948], [4.2, 6.671, 24.568], [4.31, 7.707, 12.455], [9.447, 9.441, 22.807], [4.199, 3.864, 24.621], [6.953, 1.848, 16.791], [5.949, 9.438, 22.806], [7.898, 4.645, 19.216], [8.808, 1.073, 18.605], [7.819, 0.404, 20.963], [0.697, 1.424, 24.573], [7.238, 8.677, 17.015], [9.613, 1.398, 20.459], [2.448, 2.718, 24.199], [5.101, 8.329, 19.729], [7.696, 9.115, 24.623], [0.695, 9.116, 24.624], [10.465, 6.215, 16.285], [4.162, 5.756, 20.868], [9.208, 7.274, 20.574], [2.446, 7.968, 24.2], [4.198, 9.113, 24.622], [0.698, 3.866, 24.626], [6.499, 4.033, 14.983], [7.698, 1.423, 24.572], [4.73, 3.497, 17.117], [4.197, 1.422, 24.568], [2.448, 4.191, 22.81], [9.447, 1.469, 22.616], [5.948, 7.967, 24.196], [9.447, 7.967, 24.196], [4.83, 9.763, 16.528], [0.6, 0.651, 14.345], [9.417, 0.292, 14.164], [5.224, 6.881, 16.353], [5.854, 8.498, 16.148], [6.087, 0.467, 18.65], [6.824, 2.905, 19.117], [1.715, 9.167, 16.26], [8.072, 6.947, 15.336], [3.032, 1.166, 15.815], [0.988, 2.325, 19.705], [6.888, 2.345, 15.095], [8.417, 6.018, 13.941], [10.417, 3.475, 12.324], [3.675, 2.878, 20.818], [10.087, 8.467, 18.101], [9.724, 5.826, 18.959], [8.328, 1.718, 14.284], [1.224, 4.243, 14.665], [2.264, 7.546, 18.559], [0.597, 7.836, 20.653], [1.876, 10.17, 18.815], [1.346, 8.849, 17.997], [2.179, 10.379, 14.987], [7.622, 6.941, 18.942], [5.996, 7.855, 12.84], [10.442, 4.626, 15.801]]}, "structure_after_r2SCAN": {"cell_angstrom": [10.5, 10.5, 30.0], "elements": "Si Si Si Si O Si O O O O O O O O Si O Si O O O O Si Si O Si O Si Si O Si O Si O O Si O O Si Si O Si O O O Si O Si O O O O O O O O Si O O O Si O O O O O O Si O O O Si O O O O Hf Hf Hf O O Hf O Hf O Hf O O Hf O O Hf Hf O O Hf Hf O O Hf Hf O O O O Hf O O Hf O Hf O O Hf O O O O O O O Hf O O O O Hf Hf O O O O O Hf Hf O O O O O O O O Hf Hf O O V O V O O O O O O V Ti O O O O O O O O O V Ti O V V", "tags": "101101010100101010011001100100000010100100011100110111110010110101011110122222222111122111122121111111221112212121212212111211212211122212122222111111111111111111111111111", "positions_angstrom": [[5.804, 1.318, 10.854], [0.029, 0.477, 6.365], [3.281, 2.336, 11.676], [1.317, 0.944, 9.934], [0.359, 4.674, 5.726], [10.129, 3.311, 10.726], [9.82, 3.483, 7.748], [7.176, 0.917, 11.581], [0.684, 6.24, 7.936], [6.961, 8.796, 11.71], [0.181, 1.954, 5.714], [3.672, 9.9, 8.017], [0.157, 6.965, 10.456], [10.15, 7.222, 5.737], [4.854, 3.766, 9.614], [7.643, 7.976, 5.815], [10.407, 5.87, 9.297], [6.54, 6.491, 7.613], [8.519, 3.264, 5.445], [5.384, 0.108, 9.853], [1.611, 8.089, 12.301], [5.299, 6.483, 8.625], [2.772, 0.63, 7.416], [9.063, 9.828, 15.258], [8.008, 10.042, 11.459], [7.267, 3.893, 7.667], [9.726, 9.904, 8.886], [7.285, 1.592, 18.378], [4.418, 3.445, 8.116], [9.18, 8.419, 6.242], [9.658, 9.838, 5.566], [4.358, 3.107, 6.546], [4.987, 6.878, 5.534], [2.139, 1.494, 8.644], [1.304, 4.095, 13.048], [1.559, 10.446, 6.574], [3.1, 9.857, 13.414], [0.732, 6.16, 6.306], [6.57, 6.749, 6.025], [5.156, 7.99, 9.254], [3.713, 6.039, 6.197], [9.44, 8.628, 7.86], [3.912, 6.239, 7.801], [5.995, 2.697, 10.033], [4.372, 9.405, 9.429], [5.525, 1.612, 14.685], [8.556, 4.02, 8.622], [9.779, 0.637, 7.81], [4.686, 1.606, 11.991], [1.553, 5.529, 12.338], [2.232, 6.563, 5.804], [0.038, 1.836, 10.275], [5.408, 5.297, 9.726], [9.184, 10.06, 12.543], [8.603, 3.383, 10.129], [0.64, 6.838, 12.017], [7.074, 5.351, 5.374], [8.817, 5.601, 8.945], [7.826, 5.136, 17.161], [9.993, 3.36, 6.137], [0.463, 4.472, 9.95], [2.303, 1.143, 11.181], [3.708, 4.437, 5.849], [0.679, 9.965, 9.64], [3.584, 1.677, 6.457], [2.562, 3.095, 12.883], [7.146, 3.866, 6.043], [3.571, 3.489, 10.56], [3.318, 9.237, 10.658], [8.54, 9.906, 9.949], [3.058, 8.792, 12.212], [5.812, 2.971, 5.812], [6.754, 6.377, 13.027], [0.647, 6.76, 24.562], [7.651, 6.76, 24.555], [4.15, 0.141, 23.084], [5.9, 2.805, 24.185], [7.65, 0.143, 23.086], [5.9, 4.276, 22.792], [9.402, 6.804, 22.599], [9.399, 2.805, 24.191], [2.414, 4.984, 18.931], [0.527, 4.237, 19.218], [9.235, 3.488, 20.016], [8.807, 7.177, 17.328], [5.901, 6.804, 22.599], [9.401, 4.276, 22.8], [5.952, 6.865, 20.401], [0.025, 3.725, 17.192], [3.54, 1.896, 18.601], [5.904, 5.096, 16.723], [7.65, 5.391, 23.082], [7.646, 3.953, 24.612], [0.804, 5.327, 20.943], [0.65, 5.393, 23.087], [4.572, 1.46, 17.052], [4.169, 0.141, 20.96], [0.648, 0.369, 21.022], [6.019, 10.005, 20.439], [2.533, 1.29, 20.416], [5.731, 5.312, 18.85], [6.131, 8.732, 14.301], [2.397, 1.556, 22.602], [2.399, 9.529, 22.801], [4.09, 3.959, 19.264], [9.096, 4.499, 14.711], [9.801, 6.768, 12.928], [0.648, 0.143, 23.087], [5.902, 1.553, 22.602], [2.164, 6.707, 20.43], [2.396, 6.807, 22.604], [7.698, 5.651, 20.979], [4.15, 5.392, 23.083], [7.441, 8.402, 20.948], [4.152, 6.758, 24.557], [4.337, 7.736, 12.454], [9.399, 9.527, 22.796], [4.151, 3.95, 24.61], [6.942, 1.895, 16.749], [5.901, 9.525, 22.795], [7.874, 4.723, 19.202], [8.786, 1.134, 18.582], [7.766, 0.501, 20.935], [0.649, 1.51, 24.562], [7.242, 8.737, 16.988], [9.57, 1.476, 20.454], [2.4, 2.805, 24.187], [5.084, 8.415, 19.696], [7.648, 9.202, 24.612], [0.647, 9.203, 24.613], [10.505, 6.242, 16.264], [4.123, 5.833, 20.835], [9.162, 7.349, 20.594], [2.399, 8.055, 24.189], [4.15, 9.2, 24.611], [0.65, 3.953, 24.615], [6.482, 4.091, 14.986], [7.65, 1.51, 24.561], [4.703, 3.559, 17.112], [4.149, 1.508, 24.556], [2.4, 4.278, 22.798], [9.399, 1.556, 22.605], [5.9, 8.054, 24.185], [9.399, 8.054, 24.185], [4.826, 9.83, 16.518], [0.614, 0.742, 14.312], [9.435, 0.367, 14.137], [5.233, 6.949, 16.303], [5.847, 8.568, 16.144], [6.052, 0.544, 18.634], [6.805, 2.983, 19.046], [1.758, 9.214, 16.188], [8.169, 7.058, 15.29], [3.029, 1.238, 15.815], [0.952, 2.4, 19.684], [6.872, 2.402, 15.063], [8.446, 6.052, 13.95], [10.448, 3.485, 12.315], [3.627, 2.98, 20.806], [10.123, 8.537, 17.983], [9.693, 5.888, 18.924], [8.313, 1.755, 14.238], [1.238, 4.267, 14.652], [2.272, 7.646, 18.549], [0.55, 7.91, 20.609], [1.834, 10.266, 18.753], [1.366, 8.927, 17.933], [2.194, 10.462, 14.961], [7.618, 7.043, 18.929], [6.022, 7.885, 12.857], [10.46, 4.656, 15.801]]}, "run_times": ["melt and quench of 2 cells with the learned potential PET-MAD, 64 runs (171 atoms): 2,806 to 5,474 s each on 4 vCPUs (AMD EPYC, Intel Xeon).", "r²SCAN relaxation, 127 runs (171 atoms): 115 to 875 s each on 16 vCPUs (AMD EPYC, Intel Xeon).", "HSE06 single point, 4 runs (171 atoms): 516 to 1,240 s each on 16 vCPUs (AMD EPYC, Intel Xeon)."]}